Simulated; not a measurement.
{"formula": "Ti5Bi2As2", "space_group": "Cmce", "property": "electric field gradients and quadrupole couplings", "method": {"name": "r²SCAN", "program": "dft", "known_error": "In our tests on 74 crystals, none a known magnet or with a U, 83 quadrupole couplings lay typically 10% from the measured ones, but small ones can be far off, and in four salts with nearly degenerate d orbitals Fe's Mössbauer splittings were mostly 1.6 to 3 times too large."}, "notes": ["The gradients are for atoms at rest. Vzz is the tensor's principal value of largest size. A coupling is the size of eQVzz/h, for the isotope's tabulated quadrupole moment Q (Stone, IAEA, INDC(NDS)-0833, 2021, and for Bi arXiv:2503.19488). A site's number counts its element's sites in the structure's order. The gradients are calculated with harder PAW data than usual, which can change the gradients at elements other than Bi by about a tenth.", "Spin–orbit coupling is left out, which can move the gradients at and beside Bi. In our tests it moved some heavy elements' by next to nothing, and Bi's in Bi₂Se₃ by over half.", "The gradients are those of the magnetic state, whose order, uneven filling of the orbitals or slight distortion can give a site a gradient or an asymmetry that the structure's symmetry forbids. Where it makes a site's atoms differ, the largest is given. An NQR line leaves out the hyperfine field of that order, which would split it."], "caution": "Some of these results are doubtful; see the notes after them.", "structure": {"cell": {"a": 13.85, "b": 7.057, "c": 7.029}, "sites": [["Ti", "4a", 0, 0, 0], ["Ti", "16g", 0.1142, 0.145, 0.3447], ["Bi", "8d", 0.2063, 0, 0], ["As", "8f", 0, 0.1489, 0.643]], "relaxed_in": "r²SCAN", "starting_structure": "a calculated one from the Alexandria database"}, "values": {"sites": {"Ti1": {"Vzz_1e21_V_per_m2": -1.67, "asymmetry": 0.12, "isotope": "49Ti", "quadrupole_coupling_size_MHz": 9.98, "highest_NQR_line_MHz": 2.14}, "Ti2": {"Vzz_1e21_V_per_m2": -2.13, "asymmetry": 0.28, "isotope": "49Ti", "quadrupole_coupling_size_MHz": 12.7, "highest_NQR_line_MHz": 2.7}, "Bi": {"Vzz_1e21_V_per_m2": 22.3, "asymmetry": 0.77, "Vzz_axis": "at 90° to its shortest bond (to Ti)", "isotope": "209Bi", "quadrupole_coupling_size_MHz": 227, "highest_NQR_line_MHz": 36.0}, "As": {"Vzz_1e21_V_per_m2": 1.7, "asymmetry": 0.43, "isotope": "75As", "quadrupole_coupling_size_MHz": 12.8, "highest_NQR_line_MHz": 6.58}}}, "ground_state": {"method": "r²SCAN", "program": "dft", "energy_above_hull_meV_per_atom": 78, "magnetic_order": "antiferromagnetic", "kind_of_order_is_decided_in_this_method": false}, "notes_on_the_results": {"notes": ["By Löwdin's projections, Bi's p orbital along the axis of Vzz holds 1.24 electrons, and the two across it 1.29 each on average. These counts move charge from anions to cations, so they compare only between sites with like neighbours, and to about 0.03 electron. In our tests an imbalance of under 0.2 electron followed the gradient poorly.", "At Ti1, Ti2 and As, a coarser mesh of k-points may change the gradient by up to a quarter, or by 0.04 × 10²¹ V/m² where it is small.", "The remaining notes are on the crystal's structure and ground state.", "The magnetic order is undecided, since the lowest states are too close to rank with confidence. Only some starts reach its moments, and DFT often gives such a metal moments that the real one lacks, so this one's may not be real."]}, "run_times": {"this_property": ["r²SCAN single point with electric field gradients, 2 runs (18 atoms, spin-polarised, 800 eV cutoff): 4.7 min (256 k-points) and 14 min (640 k-points) on 16 vCPUs.", "r²SCAN single point (18 atoms, 256 k-points, spin-polarised): 3.9 min on 16 vCPUs (Intel Xeon).", "Together these used 5.9 vCPU-hours."]}}